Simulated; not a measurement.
{"formula": "AgAuO2", "space_group": "I4_122", "property": "relaxed structure and formation energy", "method": {"name": "r²SCAN", "program": "our DFT code", "known_error": "On oxides and halides in our tests, it missed measured formation enthalpies by 0.07 eV per atom and volumes by 1% on average. Its competing phases and elements may have used any of our builds. Put on one zero, their energies agreed within 0.13 meV per atom in nine of ten, but about one magnetic run in fifty ended in another state."}, "notes": ["A learned potential took the relaxation's first steps, and DFT finished it. No distortion of lower symmetry was looked for, except any that an order of spins or orbitals brings, so the crystal may be unstable against one.", "The values with spin–orbit coupling rest on a further run, with no atom moved. All the others leave it out. In our tests on six compounds, our DFT code and VASP differed by 0.01 eV per atom on average in the coupling's effect on the formation energy.", "The hull is built from a list of measured and predicted phases of these elements, in the same method. Most of those were relaxed by a learned potential and then loosely by DFT, which in a few left the potential's cell as it was.", "In our tests the cohesive energies of 22 transition metals missed by 0.4 eV per atom on average, and a compound carries its elements' errors in proportion.", "The formation energy is relative to fcc Ag, fcc Au and O₂ molecules.", "r²SCAN puts Cu's and Ag's filled d levels too high, so such a compound's gap is typically 0.8 to 1.5 eV too narrow, and can close."], "caution": "Some of these results are doubtful; see the notes after them.", "values": {"formation_energy_eV_per_atom": -0.154, "energy_above_hull_meV_per_atom": 71, "cohesive_energy_eV_per_atom": 3.15, "band_gap_eV": 0.0, "states_at_fermi_level_per_eV_per_atom": 0.14, "unenhanced_sommerfeld_coefficient_mJ_per_K2_per_mol_of_atoms": 0.32, "density_g_per_cm3": 9.38, "volume_Å3_per_atom": 14.9, "magnetic_order": "none", "formation_energy_with_spin_orbit_eV_per_atom": -0.171, "band_gap_with_spin_orbit_eV": 0.0, "states_at_fermi_level_with_spin_orbit_per_eV_per_atom": 0.15, "dimensions_of_bonding": 3, "is_polar": false, "nearest_neighbours_Å": {"Au–O": 2.05, "Ag–O": 2.23}, "neighbours": {"Ag": "4 O at 2.23 Å [AgO₄ square, angles 74 to 107°]", "Au": "4 O at 2.05 Å [AuO₄ square, angles 81 to 99°]", "O": "2 Au at 2.05 Å and 2 Ag at 2.23 Å"}, "shortest_distances_of_other_pairs_Å": {"Ag–Au": 3.34, "Ag–Ag": 3.56, "Au–Au": 3.56}, "lowest_mixture_of_other_formulas": [{"formula": "AgAu2O4", "space_group": "I4_1/a", "share_of_atoms": 0.778, "formation_energy_eV_per_atom": -0.193, "structure_is_from": "OQMD"}, {"formula": "Ag2O", "space_group": "Pn-3m", "share_of_atoms": 0.167, "formation_energy_eV_per_atom": -0.148, "structure_is_from": "the Materials Project"}, {"formula": "AgAu", "space_group": "P4/mmm", "share_of_atoms": 0.056, "formation_energy_eV_per_atom": -0.079, "structure_is_by_analogy": true}], "energy_above_that_mixture_meV_per_atom": 26}, "structure": {"cell": {"a": 4.728, "c": 10.668}, "sites": [["Ag", "4a", 0, 0, 0], ["Au", "4b", 0, 0, 0.5], ["O", "8f", 0.2848, 0.25, 0.125]], "relaxed_in": "r²SCAN", "before_relaxation": {"source": "a calculated one from the Materials Project", "space_group": "I4_122", "cell": {"a": 4.797, "c": 10.865}, "sites": [["Ag", "4a", 0, 0, 0], ["Au", "4b", 0, 0, 0.5], ["O", "8f", 0.2801, 0.25, 0.125]]}}, "notes_on_the_results": {"notes": ["The states at the Fermi level are averaged over about 0.1 eV. Its bands overlap so little that this average may be what gives it most of them, so they and the Sommerfeld coefficient are only rough.", "Through its 4 O, Ag shares edges with 2 Au, and corners with 4 Ag (Ag–O–Ag 106°) and 4 Au. Through its 4 O, Au shares edges with 2 Ag, and corners with 4 Ag and 4 Au (Au–O–Au 121°).", "The crystal lies 71 meV per atom above another structure of this formula, one from the Materials Project in space group P2_1/c. That structure has a formation energy of −0.224 eV per atom and 14.5 Å³ per atom, and is listed with 8 atoms in its primitive cell. On its own mesh of k-points, that structure's gap is 0.8 eV in r²SCAN (a full calculation, which looks between those k-points, may find it up to 1 eV narrower, or closed).", "No lower state came from starting with parallel or opposed spins.", "It has no gap, as the valence and conduction bands overlap, by at least 0.09 eV.", "With spin–orbit coupling it has no gap, as the valence and conduction bands overlap by at least 0.16 eV. Without it there is none, as they overlap by at least 0.09 eV. The two overlaps come from different k-points, so a change in them needn't all be the coupling's."]}, "run_times": {"relaxation_and_ground_state": ["The learned potential PET-MAD, first guess at the structure, which DFT may not use (8 atoms): 11 s on 4 vCPUs (AMD EPYC).", "Our DFT code, r²SCAN single point, 9 runs (8 atoms): from 3 s (147 k-points, light settings) to 21 s (864 k-points) on 4 vCPUs, summing to 99 s.", "Our DFT code, r²SCAN single point, 2 runs (16 atoms, 72 k-points, spin-polarised, light settings): 9 to 10 s each on 16 vCPUs (AMD EPYC).", "Our DFT code, r²SCAN relaxation, 2 runs (8 atoms): 22 s (147 k-points, 6 steps) and 26 s (400 k-points, 5 steps) on 4 vCPUs (Intel Xeon).", "Our DFT code, r²SCAN single point with band energies, 3 runs (8 atoms, 400 k-points): from 7 s (bands at 6 k-points) to 55 s (bands at 172 k-points) on 4 vCPUs, summing to 77 s.", "Our DFT code, r²SCAN single point with band energies (8 atoms, 400 k-points, bands at 558 k-points): 18 s on 16 vCPUs (AMD EPYC).", "Our DFT code, r²SCAN single point with density of states (8 atoms, 147 k-points, 1,176-point k-mesh for the density of states): 9 s on 4 vCPUs (AMD EPYC).", "Our DFT code, r²SCAN+SOC single point with density of states (8 atoms, 147 k-points, 1,176-point k-mesh for the density of states): 38 s on 16 vCPUs (Intel Xeon).", "Our DFT code, r²SCAN+SOC single point with band energies (8 atoms, 147 k-points, bands at 11 k-points): 11 s on 4 vCPUs (AMD EPYC).", "Together these used 37 vCPU-minutes."]}}